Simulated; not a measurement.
{"formula": "SrAs2O6", "space_group": "P6_3/mcm", "property": "electronic permittivity and Born charges", "method": {"name": "HSE06 perturbation theory, with the ions held, on the structure from r²SCAN", "program": "dft", "known_error": "In our tests of HSE06 on 19 crystals without moments, the electronic permittivity was typically 2% from the measured one, and at worst 35% too low."}, "notes": ["Those differ slightly, which adds to the error of any difference between the runs, and can by itself fail a check.", "The indices and the reflectance, at normal incidence, hold well below the gap and above the vibrations, and the polarisability is by Clausius and Mossotti's relation. A single permittivity is a mean over directions, and the single index and the reflectance follow from the mean electronic permittivity. The principal indices are listed lowest first, and the birefringence is their spread.", "Tensors have x along a and y in the plane of a and b, and a Born tensor is that of the atom at its site's listed position, with a row for each direction of the field.", "The structure's stability wasn't tested in HSE06.", "The remaining notes are on the crystal's structure and ground state.", "The gap in r²SCAN is typically 20 to 30% too narrow, by our tests."], "caution": "Some of these results are doubtful; see the notes after them.", "structure": {"cell": {"a": 4.868, "c": 10.926}, "sites": [["Sr", "2a", 0, 0, 0.25], ["As", "4d", "1/3", "2/3", 0], ["O", "12k", 0.3826, 0, 0.0949]], "relaxed_in": "r²SCAN", "starting_structure": "a calculated one from the Materials Project"}, "values": {"electronic_permittivity": 3.15, "refractive_index": 1.78, "principal_refractive_indices": [1.679, 1.823, 1.823], "birefringence": 0.143, "reflectance_below_the_gap": 0.078, "electronic_polarisability_Å3_per_formula_unit": 11.2, "electronic_permittivity_tensor": [[3.32, 0, 0], [0, 3.32, 0], [0, 0, 2.82]], "born_charges_e": [{"site": "Sr", "mean": 2.65, "tensor": [[2.31, 0, 0], [0, 2.31, 0], [0, 0, 3.33]]}, {"site": "As", "mean": 4.22, "tensor": [[4.93, 0, 0], [0, 4.93, 0], [0, 0, 2.8]]}, {"site": "O", "mean": -1.85, "tensor": [[-1.6, 0, 0.33], [0, -2.45, 0], [0.39, 0, -1.49]]}]}, "ground_state": {"method": "r²SCAN", "program": "dft", "energy_above_hull_meV_per_atom": 0, "magnetic_order": "none"}, "notes_on_the_results": {"notes": ["The field's k-mesh was a little too coarse. So HSE06's response is corrected by two thirds of the change that r²SCAN shows from that mesh to a converged one, since HSE06's electronic permittivity changed by about that share in our tests. Uncorrected, the mean electronic permittivity is 3.14."]}, "run_times": {"this_property": ["HSE06 single point (18 atoms, 18 k-points): 11 s on 16 vCPUs (AMD EPYC).", "HSE06 DFPT permittivity and Born charges with their ground state (18 atoms, 18 k-points): 3.3 min on 16 vCPUs (AMD EPYC).", "r²SCAN DFPT permittivity and Born charges with their ground state (18 atoms, 18 k-points): 51 s on 4 vCPUs (AMD EPYC).", "r²SCAN DFPT permittivity and Born charges with their ground state (18 atoms, 75 k-points, further k-points of its own for the field's response): 12 s on 16 vCPUs (AMD EPYC).", "Together these used 62 vCPU-minutes."]}}